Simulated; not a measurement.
{"formula": "TiV2PtN", "space_group": "P4/mmm", "property": "relaxed structure and formation energy", "method": {"name": "r²SCAN", "program": "dft", "known_error": "On magnetic metals in our tests, it missed measured formation enthalpies by 0.08 eV per atom and volumes by 2% on average. Its competing phases and elements may have used any of our builds. Put on one zero, their energies agreed within 0.13 meV per atom in nine of ten, but about one magnetic run in fifty ended in another state."}, "notes": ["A learned potential took the relaxation's first steps, and DFT finished it. No distortion of lower symmetry was looked for, except any that an order of spins or orbitals brings, so the crystal may be unstable against one.", "The values with spin–orbit coupling rest on a further run, with no atom moved and the spins started along c. All the others leave it out.", "The hull is built from a list of measured and predicted phases of these elements, in the same method. Most of those were relaxed by a learned potential and then loosely by DFT, which in a few left the potential's cell as it was.", "In our tests the cohesive energies of 22 transition metals missed by 0.4 eV per atom on average, and a compound carries its elements' errors in proportion.", "The states at the Fermi level are averaged over about 0.1 eV.", "The formation energy is relative to ω-Ti (lower in r²SCAN than its usual form), bcc V, fcc Pt and N₂ molecules.", "Our list of phases has no other structure of this formula, so none was compared.", "r²SCAN can give a metal moments that are too large, or that the real one lacks, and can choose the wrong order."], "caution": "Some of these results are doubtful; see the notes after them.", "structure": {"cell": {"a": 3.931, "c": 4.123}, "sites": [["Ti", "1a", 0, 0, 0], ["V", "2e", 0, 0.5, 0.5], ["Pt", "1c", 0.5, 0.5, 0], ["N", "1b", 0, 0, 0.5]], "relaxed_in": "r²SCAN", "before_relaxation": {"source": "a calculated one from the Alexandria database", "space_group": "P4/mmm", "cell": {"a": 3.914, "c": 4.151}, "sites": [["Ti", "1a", 0, 0, 0], ["V", "2e", 0, 0.5, 0.5], ["Pt", "1c", 0.5, 0.5, 0], ["N", "1b", 0, 0, 0.5]]}}, "values": {"formation_energy_eV_per_atom": -1.109, "energy_above_hull_meV_per_atom": 0, "cohesive_energy_eV_per_atom": 6.01, "band_gap_eV": 0.0, "states_at_fermi_level_per_eV_per_atom": 0.37, "unenhanced_sommerfeld_coefficient_mJ_per_K2_per_mol_of_atoms": 0.88, "density_g_per_cm3": 9.36, "volume_Å3_per_atom": 12.74, "magnetic_order": "antiferromagnetic", "kind_of_order_is_decided_in_this_method": true, "net_moment_μB_per_formula_unit": 0.0, "formation_energy_with_spin_orbit_eV_per_atom": -1.107, "band_gap_with_spin_orbit_eV": 0.0, "states_at_fermi_level_with_spin_orbit_per_eV_per_atom": 0.4, "dimensions_of_bonding": 3, "is_polar": false, "nearest_neighbours_Å": {"V–N": 1.97, "Ti–N": 2.06, "Ti–Pt": 2.78}, "neighbours": {"Ti": "2 N at 2.06 Å (180° apart), 4 Pt at 2.78 Å and 8 V at 2.85 Å", "V": "2 N at 1.97 Å (180° apart), 4 V at 2.78 Å, 4 Ti at 2.85 Å and 4 Pt at 2.85 Å", "Pt": "4 Ti at 2.78 Å and 8 V at 2.85 Å [cuboctahedron]", "N": "4 V at 1.97 Å and 2 Ti at 2.06 Å [NV₄Ti₂ octahedron]"}, "shortest_distances_of_other_pairs_Å": {"Ti–Ti": 3.93, "Pt–Pt": 3.93}, "lowest_mixture_of_other_formulas": [{"formula": "TiN", "space_group": "Fm-3m", "share_of_atoms": 0.4, "formation_energy_eV_per_atom": -1.943, "structure_is_from": "the Materials Project"}, {"formula": "V3Pt", "space_group": "Pm-3n", "share_of_atoms": 0.4, "formation_energy_eV_per_atom": -0.492, "structure_is_from": "the Materials Project"}, {"formula": "VPt", "space_group": "Pmma", "share_of_atoms": 0.2, "formation_energy_eV_per_atom": -0.678, "structure_is_from": "the Materials Project"}], "energy_above_that_mixture_meV_per_atom": 0}, "notes_on_the_results": {"notes": ["In its magnetic order, a distortion shifts atoms by up to 0.02 Å, which is averaged out in the structure that is given."]}, "run_times": {"relaxation_and_ground_state": ["The learned potential PET-OMat, first guess at the structure, which DFT may not use (5 atoms): 8 s on 4 vCPUs (AMD EPYC).", "r²SCAN single point, 13 runs: from 6 s (5 atoms, 150 k-points, spin-polarised) to 22 s (20 atoms, 5×5×5 k-mesh, spin-polarised, light settings) on 4 vCPUs (AMD EPYC), summing to 2.5 min.", "r²SCAN single point, 5 runs (spin-polarised): from 9 s (20 atoms, 160 k-points, light settings) to 25 s (20 atoms, 350 k-points) on 16 vCPUs (AMD EPYC), summing to 72 s.", "r²SCAN relaxation (5 atoms, 588 k-points, spin-polarised, 5 steps): 18 s on 4 vCPUs (AMD EPYC).", "r²SCAN relaxation, 3 runs (spin-polarised, 5 steps): from 11 s (10 atoms, 7×7×7 k-mesh) to 21 s (20 atoms, 160 k-points) on 16 vCPUs (AMD EPYC), summing to 48 s.", "r²SCAN single point with band energies (20 atoms, 350 k-points, bands at 108 k-points, spin-polarised): 47 s on 16 vCPUs (AMD EPYC).", "r²SCAN single point with density of states (20 atoms, 108 k-points, 864-point k-mesh for the density of states, spin-polarised): 17 s on 16 vCPUs (AMD EPYC).", "r²SCAN+SOC single point with density of states (20 atoms, 108 k-points, 864-point k-mesh for the density of states): 59 s on 16 vCPUs (AMD EPYC).", "Together these used 77 vCPU-minutes."]}}